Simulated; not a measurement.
{"material": "amorphous SiO₂/largely crystalline HfO₂ with an oxide layer of 75% Ca and 25% Mg", "family": "dipole layers between amorphous silica and largely crystalline hafnia", "design": {"dopant": "Ca", "codopant": "Mg", "share": 25}, "added_cations_1e14_per_cm2": {"Ca": 5.44, "Mg": 1.81}, "method": "Learned potentials made this structure. NEP89 quenched the two films, and PET-MAD relaxed them, and then, with every mass set to 25 u, melted the middle of the stack at 5000 K, held it at 3200 K for 4.5 ps, cooled it to 1400 K in 9 ps and then to 100 K, and relaxed it. r²SCAN at 500 eV (PAW, Γ point, dipole correction) then relaxed it for up to 12 steps, towards 0.12 eV/Å. Atoms tagged 0 stayed where the potentials put them, and those tagged 2 moved as one body. The undoped stacks' and crystalline oxides' values were calculated beforehand in the DFT code, with the same PAW files. A threshold shift is the vacuum step of a blank, which is the same stack with a layer of HfO₂, less this stack's.", "check_against_measurements": "This method missed its check: for six elements, differences between mean shifts were 0.32 V off, where 0.25 was allowed and predicting no change gives 0.44. That supports a large change's direction, and not its size. The other quantities are unchecked. No measured shift was compared for Ca.", "limits": "There is no silicon channel, gate metal or fixed charge, and the layer was put at the interface by hand. The potentials have no explicit long-range electrostatics. PET-MAD's energies favour large dipoles more than r²SCAN's do, so it probably exaggerates differences between layers. The slab's free faces can set its gap. The melt's height is fixed by an assumed volume for each oxide, which the added thickness mostly repeats.", "note": "This is one small glass. Its step scatters from glass to glass by 0.6 to 1.2 V, depending on the layer, so only the mean of many is a prediction. A state's shares are as the DFT code divides it among the atoms, and another division would give other shares.", "zero_of_the_shifts": "The blank only adds HfO₂ to HfO₂, which should shift nothing, yet its vacuum step lies 0.26 ± 0.05 V from that of the stack with no layer, for an unknown cause. So the zero of these shifts is unsure by about that much, and those from the blank were mostly more negative than the measured ones.", "threshold_shift_of_all_cells_V": {"mean": -0.756, "standard_error": 0.079, "cells": 127, "mean_from_the_stack_with_no_layer": -0.495}, "r2SCAN": {"vacuum_step_hafnia_less_silica_eV": -0.864, "slab_gap_eV": 4.566, "highest_filled_state_shares": {"Si": 0.0, "O": 0.95, "Hf": 0.04, "Ca": 0.0, "Mg": 0.0}, "lowest_empty_state_shares": {"Si": 0.01, "O": 0.41, "Hf": 0.57, "Ca": 0.01, "Mg": 0.0}, "threshold_shift_V": -0.977, "largest_force_left_eV_per_angstrom": 0.116, "dopants": {"Ca": {"effective_coordination_number": 5.19, "oxygen_bond_angstrom": 2.365, "share_of_its_oxygens_on_Si": 0.52, "share_of_its_oxygens_on_Hf": 0.59}, "Mg": {"effective_coordination_number": 4.41, "oxygen_bond_angstrom": 2.063, "share_of_its_oxygens_on_Si": 0.44, "share_of_its_oxygens_on_Hf": 0.78}}, "Si_O_Si_bridges": 43, "oxygens_on_one_Si": 10, "O_O_bonds": 0}, "structure_from_the_learned_potentials": {"cell_angstrom": [10.5, 10.5, 28.0], "elements": "Si O O O O Si Si O O O Si O Si O O Si Si O Si Si O O O O O O O Si O O Si O O O O O O O Si O Si Si O O Si O Si O O O O Si O O O O Si O O O Si O O Si O O Si O O Si Si Si O O O O Hf O O Hf Hf O O O O O Hf O O O O O Hf O O O Hf O O O O O O Hf O O Hf Hf Hf O O O O O Hf O O Hf Hf Hf O O Hf O O Hf O O O O Hf Hf O O Hf O Hf O Hf Hf O Hf Hf O Ca Ca O O O O O O Ca Ca Ca Ca O Mg O Mg", "tags": "1111101001001000110101010100110100111100100110101001001000011110010110111121112112111211121211222122111121221212211111122222212121221122221222221111111111111111", "positions_angstrom": [[9.01, 5.756, 14.079], [9.071, 7.118, 13.107], [2.016, 8.112, 10.852], [8.643, 9.641, 12.618], [9.33, 4.532, 12.929], [1.683, 9.349, 5.744], [9.231, 6.789, 9.475], [3.358, 4.165, 8.34], [4.925, 0.256, 5.502], [6.799, 7.899, 12.066], [9.61, 0.079, 5.928], [5.833, 0.377, 7.968], [3.126, 1.719, 11.281], [0.012, 7.313, 8.62], [5.95, 8.423, 5.172], [5.747, 9.278, 8.238], [8.29, 1.98, 9.914], [1.832, 2.473, 11.867], [7.364, 8.308, 6.016], [5.977, 1.347, 11.96], [2.105, 6.207, 7.587], [2.01, 4.39, 13.917], [8.967, 1.576, 5.75], [9.964, 1.184, 13.452], [4.511, 8.769, 7.293], [5.642, 8.876, 9.776], [7.072, 8.589, 7.6], [4.584, 9.181, 5.699], [9.251, 0.827, 10.64], [2.958, 0.068, 11.481], [1.116, 0.447, 8.049], [4.539, 2.133, 11.998], [8.209, 4.13, 6.44], [3.106, 8.949, 5.021], [6.932, 4.659, 11.781], [2.906, 5.9, 12.15], [6.829, 1.725, 10.615], [5.704, 10.262, 11.972], [8.014, 2.541, 6.672], [8.266, 6.064, 8.341], [8.399, 8.121, 12.038], [0.682, 6.831, 7.216], [0.907, 7.991, 6.137], [0.574, 9.883, 11.989], [5.637, 8.787, 11.383], [1.533, 2.036, 8.034], [9.713, 0.277, 12.116], [8.243, 2.182, 8.244], [1.472, 5.166, 9.846], [2.145, 10.183, 7.056], [6.48, 2.259, 6.264], [1.724, 9.69, 10.876], [10.131, 0.107, 7.486], [10.202, 5.732, 6.56], [6.568, 1.676, 13.438], [7.892, 6.78, 5.847], [8.597, 5.654, 6.791], [3.987, 2.076, 7.074], [8.492, 9.428, 5.609], [9.358, 5.692, 10.676], [2.956, 5.711, 13.809], [3.76, 6.461, 9.703], [8.953, 3.291, 10.583], [5.31, 1.259, 6.706], [0.48, 10.253, 5.05], [3.44, 1.922, 9.706], [3.064, 2.584, 8.272], [1.247, 10.298, 9.498], [4.321, 8.013, 11.882], [2.675, 5.5, 8.907], [3.254, 7.083, 11.099], [8.454, 4.562, 11.472], [1.825, 0.205, 17.344], [2.463, 7.131, 14.401], [1.954, 9.269, 21.165], [9.124, 0.15, 17.267], [7.309, 9.333, 17.665], [0.66, 2.926, 15.839], [8.952, 9.269, 21.164], [1.172, 2.462, 14.027], [1.789, 6.5, 18.78], [3.704, 8.943, 22.978], [7.245, 7.879, 19.172], [1.728, 5.249, 17.163], [0.174, 0.163, 19.335], [1.95, 1.296, 20.964], [10.478, 4.122, 17.233], [0.138, 5.315, 19.27], [3.715, 5.893, 19.221], [5.453, 4.018, 21.164], [7.363, 9.902, 15.494], [8.954, 4.021, 21.167], [5.622, 6.603, 18.802], [0.358, 2.661, 18.671], [3.703, 1.25, 22.918], [0.202, 6.502, 22.929], [3.705, 10.382, 21.447], [8.794, 2.815, 17.165], [7.203, 6.501, 22.923], [1.954, 4.021, 21.162], [8.782, 5.327, 17.379], [7.322, 0.123, 19.282], [3.732, 0.129, 19.349], [5.315, 1.488, 18.889], [0.206, 3.691, 22.977], [8.934, 8.134, 17.302], [5.453, 7.797, 22.554], [0.202, 10.384, 21.448], [7.162, 4.002, 17.41], [7.202, 3.691, 22.979], [2.508, 1.264, 14.412], [0.202, 8.945, 22.977], [8.951, 1.297, 20.967], [7.518, 5.554, 14.673], [5.919, 0.733, 15.264], [5.613, 5.391, 17.143], [6.966, 2.66, 18.89], [9.0, 1.513, 18.745], [8.95, 6.746, 18.846], [8.952, 7.797, 22.555], [8.954, 6.548, 20.97], [3.704, 6.501, 22.926], [5.452, 2.546, 22.553], [5.451, 1.296, 20.968], [0.203, 1.251, 22.92], [1.98, 1.424, 18.845], [7.201, 8.942, 22.978], [1.997, 7.941, 17.349], [5.451, 6.544, 20.97], [5.574, 8.085, 17.329], [8.953, 2.546, 22.553], [1.952, 7.798, 22.558], [3.676, 2.565, 18.35], [7.139, 5.304, 19.29], [0.204, 5.136, 21.455], [5.454, 9.268, 21.162], [3.704, 5.135, 21.453], [7.204, 1.25, 22.925], [0.3, 9.315, 17.612], [7.204, 5.133, 21.452], [1.952, 6.548, 20.973], [1.953, 2.546, 22.55], [7.204, 10.384, 21.451], [3.703, 3.692, 22.978], [2.446, 9.595, 14.089], [0.937, 4.598, 11.712], [4.399, 5.338, 14.458], [10.194, 5.778, 15.14], [5.68, 0.349, 17.303], [5.966, 2.828, 16.037], [8.807, 8.06, 10.447], [0.197, 7.852, 19.09], [3.743, 4.116, 16.587], [6.126, 3.976, 13.743], [3.743, 9.491, 17.203], [5.84, 6.945, 15.339], [4.488, 9.945, 15.034], [9.285, 10.225, 15.093], [0.363, 9.103, 15.511], [0.995, 7.135, 15.652]]}, "structure_after_r2SCAN": {"cell_angstrom": [10.5, 10.5, 28.0], "elements": "Si O O O O Si Si O O O Si O Si O O Si Si O Si Si O O O O O O O Si O O Si O O O O O O O Si O Si Si O O Si O Si O O O O Si O O O O Si O O O Si O O Si O O Si O O Si Si Si O O O O Hf O O Hf Hf O O O O O Hf O O O O O Hf O O O Hf O O O O O O Hf O O Hf Hf Hf O O O O O Hf O O Hf Hf Hf O O Hf O O Hf O O O O Hf Hf O O Hf O Hf O Hf Hf O Hf Hf O Ca Ca O O O O O O Ca Ca Ca Ca O Mg O Mg", "tags": "1111101001001000110101010100110100111100100110101001001000011110010110111121112112111211121211222122111121221212211111122222212121221122221222221111111111111111", "positions_angstrom": [[8.871, 5.723, 13.984], [8.994, 7.138, 13.093], [2.038, 8.147, 10.758], [8.697, 9.707, 12.607], [9.16, 4.529, 12.837], [1.683, 9.349, 5.744], [9.215, 6.82, 9.461], [3.358, 4.165, 8.34], [4.925, 0.256, 5.502], [6.782, 8.009, 12.124], [9.61, 0.079, 5.928], [5.833, 0.377, 7.968], [3.128, 1.736, 11.263], [0.012, 7.313, 8.62], [5.95, 8.423, 5.172], [5.747, 9.278, 8.238], [8.3, 1.993, 9.88], [1.832, 2.472, 11.85], [7.364, 8.308, 6.016], [5.983, 1.395, 11.84], [2.105, 6.207, 7.587], [1.947, 4.441, 13.799], [8.967, 1.576, 5.75], [10.082, 1.263, 13.408], [4.511, 8.769, 7.293], [5.651, 8.874, 9.774], [7.072, 8.589, 7.6], [4.584, 9.181, 5.699], [9.292, 0.888, 10.634], [2.978, 0.084, 11.455], [1.116, 0.447, 8.049], [4.553, 2.199, 11.924], [8.209, 4.13, 6.44], [3.106, 8.949, 5.021], [6.826, 4.778, 11.579], [2.831, 5.886, 11.983], [6.817, 1.707, 10.489], [5.65, 10.319, 11.924], [8.014, 2.541, 6.672], [8.266, 6.064, 8.341], [8.388, 8.185, 12.032], [0.682, 6.831, 7.216], [0.907, 7.991, 6.137], [0.603, 9.89, 11.966], [5.607, 8.826, 11.378], [1.533, 2.036, 8.034], [9.784, 0.345, 12.097], [8.243, 2.182, 8.244], [1.454, 5.157, 9.815], [2.145, 10.183, 7.056], [6.48, 2.259, 6.264], [1.749, 9.714, 10.847], [10.131, 0.107, 7.486], [10.202, 5.732, 6.56], [6.629, 1.761, 13.264], [7.892, 6.78, 5.847], [8.597, 5.654, 6.791], [3.987, 2.076, 7.074], [8.492, 9.428, 5.609], [9.355, 5.728, 10.654], [2.839, 5.8, 13.628], [3.774, 6.483, 9.636], [8.898, 3.338, 10.524], [5.31, 1.259, 6.706], [0.48, 10.253, 5.05], [3.443, 1.901, 9.687], [3.064, 2.584, 8.272], [1.225, 10.326, 9.498], [4.318, 7.993, 11.847], [2.675, 5.5, 8.907], [3.249, 7.102, 11.019], [8.357, 4.617, 11.368], [1.683, 0.397, 16.936], [2.256, 7.214, 14.124], [1.81, 9.506, 20.753], [8.955, 0.357, 16.848], [7.125, 9.516, 17.33], [1.146, 3.036, 15.971], [8.808, 9.506, 20.751], [1.327, 2.49, 14.099], [1.672, 6.758, 18.426], [3.56, 9.18, 22.565], [7.092, 8.094, 18.819], [1.578, 5.607, 16.766], [0.024, 0.379, 18.914], [1.806, 1.533, 20.551], [10.403, 4.363, 16.977], [0.041, 5.524, 18.861], [3.574, 6.055, 18.827], [5.309, 4.254, 20.751], [7.118, 9.961, 15.155], [8.81, 4.258, 20.754], [5.487, 6.764, 18.416], [0.12, 2.885, 18.439], [3.559, 1.487, 22.505], [0.058, 6.739, 22.516], [3.561, 10.619, 21.035], [8.772, 3.055, 16.642], [7.06, 6.738, 22.511], [1.81, 4.258, 20.75], [8.679, 5.539, 17.061], [7.148, 0.363, 18.882], [3.579, 0.384, 18.94], [5.181, 1.746, 18.492], [0.062, 3.928, 22.564], [8.761, 8.345, 16.928], [5.309, 8.034, 22.141], [0.058, 10.621, 21.036], [7.059, 4.229, 16.864], [7.058, 3.928, 22.566], [2.798, 1.392, 14.292], [0.058, 9.182, 22.564], [8.807, 1.534, 20.554], [7.386, 5.53, 14.6], [5.639, 0.747, 14.913], [5.486, 5.579, 16.77], [6.879, 2.87, 18.357], [8.832, 1.755, 18.303], [8.783, 6.964, 18.467], [8.808, 8.034, 22.142], [8.81, 6.785, 20.557], [3.561, 6.738, 22.513], [5.309, 2.782, 22.141], [5.307, 1.533, 20.555], [0.059, 1.488, 22.508], [1.803, 1.686, 18.391], [7.057, 9.179, 22.566], [1.893, 8.202, 17.036], [5.307, 6.781, 20.558], [5.415, 8.266, 17.005], [8.809, 2.783, 22.14], [1.808, 8.035, 22.145], [3.53, 2.818, 18.031], [7.019, 5.519, 18.902], [0.06, 5.373, 21.042], [5.31, 9.504, 20.749], [3.56, 5.372, 21.04], [7.06, 1.487, 22.512], [0.152, 9.519, 17.268], [7.06, 5.37, 21.039], [1.808, 6.785, 20.56], [1.809, 2.783, 22.137], [7.06, 10.621, 21.038], [3.559, 3.929, 22.565], [2.257, 9.639, 14.006], [0.819, 4.522, 11.634], [4.301, 5.523, 14.237], [10.119, 5.671, 14.974], [5.48, 0.537, 16.921], [5.779, 2.98, 15.656], [8.769, 8.091, 10.437], [0.038, 8.065, 18.716], [3.547, 4.317, 16.312], [5.932, 4.05, 13.528], [3.604, 9.653, 16.969], [5.646, 7.288, 14.948], [4.39, 9.739, 14.74], [9.058, 10.248, 14.823], [0.204, 9.189, 15.191], [0.853, 7.178, 15.432]]}, "run_times": ["melt and quench of 2 cells with the learned potential PET-MAD, 64 runs (160 atoms): 1,933 to 5,438 s each on 4 vCPUs (AMD EPYC, Intel Xeon).", "r²SCAN relaxation, 127 runs (160 atoms): 93 to 488 s each on 16 vCPUs (AMD EPYC, Intel Xeon).", "HSE06 single point, 4 runs (160 atoms): 426 to 916 s each on 16 vCPUs (AMD EPYC, Intel Xeon)."]}